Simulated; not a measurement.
{"formula": "MnTi4S8", "space_group": "C2/m", "property": "electric field gradients and quadrupole couplings", "method": {"name": "r²SCAN", "program": "dft", "known_error": "In our tests on 74 crystals, none a known magnet or with a U, 83 quadrupole couplings lay typically 10% from the measured ones, but small ones can be far off, and in four salts with nearly degenerate d orbitals Fe's Mössbauer splittings were mostly 1.6 to 3 times too large."}, "notes": ["The gradients are for atoms at rest. Vzz is the tensor's principal value of largest size. A coupling is the size of eQVzz/h, for the isotope's tabulated quadrupole moment Q (Stone, IAEA, INDC(NDS)-0833, 2021). A site's number counts its element's sites in the structure's order.", "The gradients are those of the magnetic state, whose order, uneven filling of the orbitals or slight distortion can give a site a gradient or an asymmetry that the structure's symmetry forbids. Where it makes a site's atoms differ, the largest is given. An NQR line leaves out the hyperfine field of that order, which would split it.", "The remaining notes are on the crystal's structure and ground state.", "Without a U, r²SCAN can turn an insulating sulfide or selenide with moments into a metal, as r²SCAN did GaV₄S₈ in our tests, though most such metals had no gap in HSE06 either.", "r²SCAN can give a metal moments that are too large, or that the real one lacks, and can choose the wrong order."], "caution": "The crystal's structure or ground state is in some doubt; see the notes after the results.", "values": {"sites": {"Mn": {"Vzz_1e21_V_per_m2": -2.35, "asymmetry": 0.08, "Vzz_axis": "along a", "isotope": "55Mn", "quadrupole_coupling_size_MHz": 18.8, "highest_NQR_line_MHz": 5.62}, "Ti1": {"Vzz_1e21_V_per_m2": -1.78, "asymmetry": 0.48, "isotope": "49Ti", "quadrupole_coupling_size_MHz": 10.7, "highest_NQR_line_MHz": 2.23}, "Ti2": {"Vzz_1e21_V_per_m2": -3.1, "asymmetry": 0.21, "isotope": "49Ti", "quadrupole_coupling_size_MHz": 18.5, "highest_NQR_line_MHz": 3.95}, "S1": {"Vzz_1e21_V_per_m2": 2.32, "asymmetry": 0.11, "isotope": "33S", "quadrupole_coupling_size_MHz": 3.89, "highest_NQR_line_MHz": 1.95}, "S2": {"Vzz_1e21_V_per_m2": -1.24, "asymmetry": 0.12, "isotope": "33S", "quadrupole_coupling_size_MHz": 2.08, "highest_NQR_line_MHz": 1.04}, "S3": {"Vzz_1e21_V_per_m2": 2.23, "asymmetry": 0.25, "isotope": "33S", "quadrupole_coupling_size_MHz": 3.75, "highest_NQR_line_MHz": 1.89}}}, "structure": {"cell": {"a": 11.897, "b": 6.875, "c": 8.363, "beta": 134.78}, "sites": [["Mn", "2a", 0, 0, 0], ["Ti", "4h", 0, 0.2594, 0.5], ["Ti", "4i", 0.2585, 0, 0.0061], ["S", "4i", 0.031, 0, 0.3302], ["S", "4i", 0.4617, 0, 0.6664], ["S", "8j", 0.2132, 0.2478, 0.1691]], "relaxed_in": "r²SCAN", "starting_structure": "a guess, made by putting other elements into another crystal's structure, and relaxing or resizing it with learned potentials"}, "ground_state": {"method": "r²SCAN", "program": "dft", "energy_above_hull_meV_per_atom": 0, "magnetic_order": "ferrimagnetic", "kind_of_order_is_decided_in_this_method": false}, "notes_on_the_results": {"notes": ["By Löwdin's projections, Mn's d orbitals hold 5.41 electrons, and dxy + dx²−y² − (dxz + dyz)/2 − dz² is −0.09, with z along the axis of Vzz. These counts move charge from anions to cations, so they compare only between sites with like neighbours, and to about 0.03 electron. A positive imbalance makes Vzz more positive, but uneven p orbitals, which aren't counted, often outweigh it.", "At Ti1, Ti2, S1, S2 and S3, a coarser mesh of k-points may change the gradient by up to a quarter, or by 0.04 × 10²¹ V/m² where it is small.", "The remaining notes are on the crystal's structure and ground state.", "The magnetic order is undecided, since the lowest states are too close to rank with confidence."]}, "run_times": {"this_property": ["r²SCAN single point with electric field gradients, 2 runs (13 atoms, spin-polarised): 36 s (7×7×7 k-mesh) and 50 s (768 k-points) on 16 vCPUs (AMD EPYC).", "r²SCAN single point (13 atoms, 392 k-points, spin-polarised): 55 s on 16 vCPUs (AMD EPYC).", "Together these used 38 vCPU-minutes."]}}